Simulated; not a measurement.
{"formula": "BaClF", "space_group": "P4/nmm", "property": "sound speeds, the Debye temperature, and rough estimates of the thermal conductivity", "method": {"name": "Christoffel's equation for sound, starting from the crystal as relaxed in LAK", "program": "VASP 6.6.1", "run_in": "LAK", "by_quantity": ["Debye temperature, longitudinal speed of sound, transverse speed of sound: LAK, from the elastic constants"], "in_general": "The elastic constants, from strained cells in the ground state's own method, give the speeds and the Debye temperature. Cahill's model gives the conductivity of a glass, and Slack's formula a rough one for the crystal, with no scattering calculated and the anharmonicity guessed from Poisson's ratio. In our test on 51 measured crystals, with r²SCAN's elastic constants, Slack's was typically off by a factor of 2.6, either way. The ground state's own program gives the stresses. Our own scripts fit the elastic constants to them, and apply the published formulas."}, "values": {"longitudinal_sound_speed_of_a_polycrystal_in_km/s": 4.2, "shear_sound_speed_of_a_polycrystal_in_km/s": 2.18, "Debye_mean_of_the_sound_speeds_in_km/s": 2.44, "highest_sound_speed_in_any_direction_in_km/s": 4.28, "lowest_sound_speed_in_any_direction_in_km/s": 1.93, "acoustic_impedance_of_a_polycrystal_in_MRayl": 18.7, "Debye_temperature_from_the_elastic_constants_in_K": 252, "least_lattice_thermal_conductivity_at_300_K_by_Cahill's_model_in_W/(m_K)": 0.55, "lattice_thermal_conductivity_at_300_K_by_Slack's_formula_in_W/(m_K)": 2.6}, "structure": {"origin_choice": 2, "cell": {"a": 4.431, "c": 7.273}, "sites": [["Ba", "2c", 0.25, 0.25, 0.2045], ["Cl", "2c", 0.25, 0.25, 0.6493], ["F", "2a", 0.75, 0.25, 0]], "relaxed_in": "LAK", "starting_structure": "a measured one from the Crystallography Open Database"}, "notes_on_the_results": {"notes": ["Sound, from the elastic constants by VASP's LAK: in a polycrystal 4.20 km/s lengthwise and 2.18 in shear, from a bulk modulus of 50.4 GPa, a shear modulus of 21.2 GPa and a density of 4.46 g/cm³. Its acoustic impedance is 18.7 MRayl.", "The three waves' speeds in km/s are 4.27, 2.38 and 2.21 along a; 3.93, 2.21 and 2.21 along c. Over all directions they range from 1.93 to 4.28.", "Debye temperature: 252 K, from a mean speed of 2.44 km/s, which is over the single crystal's directions and weights the slowest waves most.", "Cahill's model gives 0.55 W/(m K) at 300 K for the conductivity that its lattice would have as a glass, which is roughly the least that it could have.", "Slack's formula gives 2.6 W/(m K) at 300 K, for 6 atoms in the primitive cell and a Grüneisen parameter of 1.87, which is only guessed from Poisson's ratio, 0.32. No scattering of phonons was calculated."]}, "run_times": {"this_calculation": ["The learned potential PET-OMat, finite-difference Hessian to precondition DFT's relaxation, 4 runs (6 atoms): 7 to 13 s each on 4 vCPUs, summing to 44 s.", "VASP, LAK relaxation in a fixed cell for the elastic constants, 2 runs (6 atoms, 128 k-points, 3 steps): 98 s to 3.9 min each on 16 vCPUs (AMD EPYC).", "VASP, LAK relaxation in a fixed cell for the elastic constants, 2 runs (6 atoms, 128 k-points): 3.0 min (2 steps) and 4.1 min (3 steps) on 4 vCPUs (AMD EPYC).", "Together these used 2.0 vCPU-hours."]}}